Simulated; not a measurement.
{"formula": "Ca3PtIn3Ge2", "space_group": "P-62m", "property": "orbital make-up of the electronic states", "method": {"name": "r²SCAN, with Löwdin's projections of the states", "program": "our DFT code", "known_error": "In our tests on 61 crystals, our DFT code and VASP agreed within 0.05 eV on a centre and 1 point on a share nine times in ten, but another choice of orbitals often changes a share by 10 to 60% of itself, and typically moves a centre by 0.1 eV, or by 0.3 for an early metal's d and 0.7 for a metal's p."}, "notes": ["Our DFT code projects the states on free atoms' orbitals, made orthogonal by Löwdin's method, and our own script averages over energy, so counts and shares are approximate.", "A shell's centre is the mean energy of the middle 80% of its filled states, over all its element's atoms, and its marks are the means around their 10% and 90% points. Its count includes its share of the bonds, so a formally empty shell has one too.", "Energies are from the Fermi level, and states are counted down to −12 eV, or −17 for In 5s, In 5p, Ge 4s and Ge 4p. A shell may have gaps between its marks, so its centre is a mean and needn't be a level. Weight in a distant band can pull a mark far out, and the centre too.", "Densities of states are of both spins, and are converged to about 5%, except beside narrow peaks and in dips. Those at the Fermi level are averaged over about 0.1 eV, so beside a steep edge they take in its tail.", "The rest of the states lies in shells that aren't named, such as most elements' outer s, or in no orbital, as between the atoms. Most metals' empty p shells aren't projected on, so their neighbours' counts and shares take in part of that weight.", "The empty d shell of Ca is projected on for the shares, and not for the counts.", "The d shell of Ca is wide enough to take in part of the neighbours' states, so its weight at the Fermi level can be too high.", "These states are calculated without spin–orbit coupling, which would split In 5p and Pt 5d."], "structure": {"cell": {"a": 7.339, "c": 4.414}, "sites": [["Ca", "3f", 0.4153, 0, 0], ["Pt", "1a", 0, 0, 0], ["In", "3g", 0.7557, 0, 0.5], ["Ge", "2d", "1/3", "2/3", 0.5]], "relaxed_in": "r²SCAN", "starting_structure": "a calculated one from the Open Quantum Materials Database"}, "values": {"filled_shells": {"Pt 5d": {"electrons_per_atom": 9.1, "centre_eV": -3.09, "lower_mark_eV": -4.2, "upper_mark_eV": -2.1}, "In 5s": {"electrons_per_atom": 1.2, "centre_eV": -5.78, "lower_mark_eV": -9.0, "upper_mark_eV": -1.7}, "In 5p": {"electrons_per_atom": 2.3, "centre_eV": -3.01, "lower_mark_eV": -7.9, "upper_mark_eV": -0.4}, "Ge 4s": {"electrons_per_atom": 1.5, "centre_eV": -8.18, "lower_mark_eV": -9.5, "upper_mark_eV": -3.9}, "Ge 4p": {"electrons_per_atom": 3.6, "centre_eV": -1.98, "lower_mark_eV": -5.1, "upper_mark_eV": -0.5}}, "states_at_the_fermi_level_per_eV_per_atom": 0.25, "mean_states_per_eV_per_atom_in_ranges_from_the_fermi_level": {"−1.5 to 0 eV": 0.5, "−0.3 to 0 eV": 0.36, "0 to 0.3 eV": 0.2, "0 to 1.5 eV": 0.24}, "shares_at_the_fermi_level_percent": {"In 5p": 34, "Ge 4p": 25, "Ca 3d": 24, "In 5s": 6, "Pt 5d": 3, "Ge 4s": 1, "the rest": 6}, "states_at_the_fermi_level_per_eV_per_atom_of_its_element": {"Ca 3d": 0.18, "Pt 5d": 0.074, "In 5s": 0.046, "In 5p": 0.26, "Ge 4s": 0.006, "Ge 4p": 0.29}}, "ground_state": {"method": "r²SCAN", "program": "our DFT code", "energy_above_hull_meV_per_atom": 0, "magnetic_order": "none"}, "notes_on_the_results": {"notes": ["Within 1.5 eV of the Fermi level the density of states, per eV and atom and averaged over about 0.1 eV, is highest (0.70) at −0.65 eV. It stays above half of that from −0.88 to −0.12 eV. Within 1.5 eV of the Fermi level it is lowest (0.11) at +0.45 eV."]}, "run_times": {"this_property": ["Our DFT code, r²SCAN single point with density of states, 2 runs (9 atoms, 288 k-points, 1,815-point k-mesh for the density of states): 23 to 24 s each on 16 vCPUs (AMD EPYC).", "Of these, the runs added for the analysis of the shells (methods run: r²SCAN) used 6.1 vCPU-minutes.", "Of these, the runs added for the analysis of the Fermi level (methods run: r²SCAN) used 6.4 vCPU-minutes.", "A calculation may also rest on runs that weren't added for it."]}}